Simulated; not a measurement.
{"formula": "TiCoRhSn", "space_group": "F-43m", "property": "orbital make-up of the electronic states", "method": {"name": "r²SCAN, with Löwdin's projections of the states", "program": "our DFT code", "known_error": "In our tests on 61 crystals, our DFT code and VASP agreed within 0.05 eV on a centre and 1 point on a share nine times in ten, but another choice of orbitals often changes a share by 10 to 60% of itself, and typically moves a centre by 0.1 eV, or by 0.3 for an early metal's d and 0.7 for a metal's p."}, "notes": ["Our DFT code projects the states on free atoms' orbitals, made orthogonal by Löwdin's method, and our own script averages over energy, so counts and shares are approximate.", "A shell's centre is the mean energy of the middle 80% of its filled states, over all its element's atoms, and its marks are the means around their 10% and 90% points. Its count includes its share of the bonds, so a formally empty shell has one too.", "Energies are from the Fermi level, and states are counted down to −12 eV, or −17 for Ti 3d, Sn 5s and Sn 5p. A shell may have gaps between its marks, so its centre is a mean and needn't be a level. Weight in a distant band can pull a mark far out, and the centre too.", "Densities of states are of both spins, and are converged to about 5%, except beside narrow peaks and in dips. Those at the Fermi level are averaged over about 0.1 eV, so beside a steep edge they take in its tail.", "The rest of the states lies in shells that aren't named, such as most elements' outer s, or in no orbital, as between the atoms. Most metals' empty p shells aren't projected on, so their neighbours' counts and shares take in part of that weight.", "These states are calculated without spin–orbit coupling, which would split Sn 5p.", "The remaining notes are on the crystal's structure and ground state.", "r²SCAN puts the magnetic metals Cr, Fe and Co too low in energy beside many of their compounds, so one that has been made can seem unstable, most of all where that element is among its competing phases.", "r²SCAN can give a metal moments that are too large, or that the real one lacks, and can choose the wrong order."], "caution": "The crystal's structure or ground state is in some doubt; see the notes after the results.", "values": {"filled_shells": {"Ti 3d": {"electrons_per_atom": 2.9, "centre_eV": -2.44, "lower_mark_eV": -5.3, "upper_mark_eV": -0.5}, "Co 3d": {"electrons_per_atom": 7.8, "centre_eV": -2.54, "lower_mark_eV": -4.3, "upper_mark_eV": -1.2}, "Rh 4d": {"electrons_per_atom": 8.4, "centre_eV": -3.35, "lower_mark_eV": -5.1, "upper_mark_eV": -1.7}, "Sn 5s": {"electrons_per_atom": 1.3, "centre_eV": -9.07, "lower_mark_eV": -10.2, "upper_mark_eV": -4.7}, "Sn 5p": {"electrons_per_atom": 3.1, "centre_eV": -4.21, "lower_mark_eV": -6.2, "upper_mark_eV": -1.3}}, "states_at_the_fermi_level_per_eV_per_atom": 0.18, "mean_states_per_eV_per_atom_in_ranges_from_the_fermi_level": {"−1.5 to 0 eV": 0.61, "−0.3 to 0 eV": 0.27, "0 to 0.3 eV": 0.13, "0 to 1.5 eV": 1.04}, "shares_at_the_fermi_level_percent": {"Ti 3d": 55, "Rh 4d": 17, "Co 3d": 12, "Sn 5p": 8, "the rest": 8}, "states_at_the_fermi_level_per_eV_per_atom_of_its_element": {"Ti 3d": 0.39, "Co 3d": 0.083, "Rh 4d": 0.12, "Sn 5s": 0.003, "Sn 5p": 0.058}}, "structure": {"cell": {"a": 6.216}, "sites": [["Ti", "4a", 0, 0, 0], ["Co", "4c", 0.25, 0.25, 0.25], ["Rh", "4d", 0.75, 0.75, 0.75], ["Sn", "4b", 0.5, 0.5, 0.5]], "relaxed_in": "r²SCAN", "starting_structure": "a calculated one from the Alexandria database"}, "ground_state": {"method": "r²SCAN", "program": "our DFT code", "energy_above_hull_meV_per_atom": 4, "magnetic_order": "ferromagnetic"}, "notes_on_the_results": {"notes": ["Within 1.5 eV of the Fermi level the density of states, per eV and atom and averaged over about 0.1 eV, is highest (2.11) at +1.05 eV. Within 1.5 eV of the Fermi level it is lowest (0.12) at +0.15 eV.", "The remaining notes are on the crystal's structure and ground state.", "The crystal's relaxation moved far from the starting structure.", "The crystal's relaxation began in space group I-4m2 with 4 atoms in the primitive cell, and ended within 0.03 Å of the higher symmetry of space group F-43m."]}, "run_times": {"this_property": ["Our DFT code, r²SCAN single point with density of states (4 atoms, 11×11×11 k-mesh, 21×21×21 k-mesh for the density of states, spin-polarised): 27 s on 16 vCPUs (AMD EPYC)."]}}